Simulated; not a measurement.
{"formula": "C12H11Cl2N5O2", "space_group": "P-1", "property": "orbital make-up of the electronic states", "method": {"name": "r²SCAN+rVV10, with Löwdin's projections of the states", "program": "our DFT code", "known_error": "In our tests on 61 crystals, our DFT code and VASP agreed within 0.05 eV on a centre and 1 point on a share nine times in ten, but another choice of orbitals often changes a share by 10 to 60% of itself, and typically moves a centre by 0.1 eV, or by 0.3 for an early metal's d and 0.7 for a metal's p."}, "notes": ["Our DFT code projects the states on free atoms' orbitals, made orthogonal by Löwdin's method, and our own script averages over energy, so counts and shares are approximate.", "A shell's centre is the mean energy of the middle 80% of its filled states, over all its element's atoms, and its marks are the means around their 10% and 90% points. Its count includes its share of the bonds, so a formally empty shell has one too.", "What a shell has below the lowest energy that is counted, as in the 2s bands of N, O and F, is left out, so its count can be short.", "Energies are from the valence-band top, and states are counted down to −12 eV. A shell may have gaps between its marks, so its centre is a mean and needn't be a level. Weight in a distant band can pull a mark far out, and the centre too.", "The shares of the highest filled and the lowest empty state are means over any states that are degenerate with them. Those within 0.3 eV can differ, since a flatter band nearby can outweigh that state.", "The rest of the states lies in shells that aren't named, such as most elements' outer s, or in no orbital, as between the atoms.", "The remaining notes are on the crystal's structure and ground state.", "In a crystal of molecules, the gap in r²SCAN+rVV10 was typically 35 to 45% narrower than by G₀W₀ in our tests."], "structure": {"cell": {"a": 5.921, "b": 8.228, "c": 14.34, "alpha": 99.48, "beta": 101.34, "gamma": 93.6}, "sites": [["C", "2i", 0.0395, 0.1615, 0.3816], ["C", "2i", 0.0798, 0.909, 0.276], ["C", "2i", 0.1076, 0.1675, 0.6964], ["C", "2i", 0.1313, 0.8603, 0.9126], ["C", "2i", 0.1391, 0.6384, 0.1654], ["C", "2i", 0.1511, 0.9156, 0.5928], ["C", "2i", 0.1534, 0.0751, 0.3169], ["C", "2i", 0.2016, 0.8202, 0.2064], ["C", "2i", 0.2226, 0.0807, 0.6318], ["C", "2i", 0.3472, 0.115, 0.9083], ["C", "2i", 0.3978, 0.4069, 0.1646], ["C", "2i", 0.4391, 0.5371, 0.6882], ["H", "2i", 0.0394, 0.1169, 0.1254], ["H", "2i", 0.0278, 0.4049, 0.8221], ["H", "2i", 0.1528, 0.7291, 0.8952], ["H", "2i", 0.1294, 0.6181, 0.0876], ["H", "2i", 0.1691, 0.296, 0.7246], ["H", "2i", 0.1398, 0.8955, 0.9899], ["H", "2i", 0.3005, 0.1371, 0.2983], ["H", "2i", 0.3692, 0.1418, 0.6123], ["H", "2i", 0.3418, 0.3527, 0.0886], ["H", "2i", 0.3278, 0.5427, 0.6198], ["H", "2i", 0.3994, 0.8892, 0.8355], ["O", "2i", 0.2359, 0.2028, 0.9557], ["O", "2i", 0.4758, 0.8027, 0.121], ["N", "2i", 0.3162, 0.5415, 0.2073], ["N", "2i", 0.316, 0.9511, 0.8838], ["N", "2i", 0.3654, 0.9046, 0.183], ["N", "2i", 0.4191, 0.5796, 0.3021], ["N", "2i", 0.446, 0.647, 0.7707], ["Cl", "2i", 0.135, 0.3659, 0.4296], ["Cl", "2i", 0.2945, 0.8088, 0.5125]], "relaxed_in": "r²SCAN+rVV10", "starting_structure": "a measured one from the Crystallography Open Database"}, "values": {"filled_shells": {"C 2p": {"electrons_per_atom": 2.6, "centre_eV": -5.21, "lower_mark_eV": -9.5, "upper_mark_eV": -1.2}, "H 1s": {"electrons_per_atom": 0.7, "centre_eV": -5.83, "lower_mark_eV": -9.7, "upper_mark_eV": -3.2}, "O 2p": {"electrons_per_atom": 4.4, "centre_eV": -3.98, "lower_mark_eV": -8.5, "upper_mark_eV": -1.0}, "N 2p": {"electrons_per_atom": 3.4, "centre_eV": -4.4, "lower_mark_eV": -9.9, "upper_mark_eV": -1.0}, "Cl 3p": {"electrons_per_atom": 5.0, "centre_eV": -3.14, "lower_mark_eV": -6.5, "upper_mark_eV": -1.2}}, "shares_within_0.3_eV_of_the_valence_band_top_percent": {"C 2p": 53, "Cl 3p": 19, "N 2p": 17, "O 2p": 10, "the rest": 1}, "shares_within_0.3_eV_of_the_conduction_band_bottom_percent": {"C 2p": 63, "N 2p": 25, "O 2p": 3, "Cl 3p": 2, "H 1s": 1, "the rest": 4}, "shares_of_the_highest_filled_state_percent": {"C 2p": 53, "Cl 3p": 20, "N 2p": 15, "O 2p": 11, "the rest": 1}, "shares_of_the_lowest_empty_state_percent": {"C 2p": 63, "N 2p": 24, "O 2p": 5, "Cl 3p": 2, "H 1s": 1, "the rest": 4}}, "ground_state": {"method": "r²SCAN+rVV10", "program": "our DFT code", "energy_above_hull_meV_per_atom": 351, "magnetic_order": "none"}, "notes_on_the_results": {"notes": ["The remaining notes are on the crystal's structure and ground state.", "Its volume ends 6% smaller than in the measured structure from which it began. The calculation leaves out thermal and zero-point expansion."]}, "run_times": {"this_property": ["Our DFT code, r²SCAN+rVV10 single point with density of states (64 atoms, 45 k-points, 280-point k-mesh for the density of states): 3.5 min on 16 vCPUs (Intel Xeon)."]}}